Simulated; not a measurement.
{"formula": "Mg2Sn2As3P", "space_group": "C2", "property": "lattice thermal conductivity", "of": {"temperature_K": 300}, "method": {"name": "the phonons' Boltzmann equation with three-phonon, four-phonon and isotope scattering, and wave-like tunnelling between branches, on forces from r²SCAN+rVV10", "program": "The DFT code, phono3py 4.13 and FourPhonon 1.3, with our own scripts for the force constants", "known_error": "In our test of r²SCAN near 300 K on 44 crystals that are bonded in three dimensions, it lay typically 13% above single crystals' measured values and 50% above polycrystals', and one in ten was off by a factor of 2."}, "notes": ["As and P are ordered here on sites with like surroundings, over which a real sample may mix them at random. The conductivity is the ordered model's. Scattering by disorder is left out, so the disordered alloy's may be several times lower, above all where it mixes unlike masses.", "The conductivity is a mean over directions, for the perfect lattice as it is at 0 K, whether or not that survives to this temperature.", "The force constants were fitted to the forces in 178 randomly displaced supercells, with Born charges found by perturbation theory with r²SCAN.", "The strongest bonds set the cubic forces' share, which says little of a loosely held atom.", "The carriers' medians are weighted by the heat that each mode carries, and that of the free path needn't be the product of the other two. These medians follow whichever modes still carry the heat, so more scattering can raise them.", "Branches are counted from the lowest at each wavevector.", "The phonons' mesh has 1,210 wavevectors, and a listed mode's share of the heat is that of all its equivalent wavevectors together. The modes nearest Γ also stand for the longer waves that the mesh misses, so their shares, and those of the lowest frequencies, depend on the mesh.", "Tunnelling between branches is in the conductivity, and is left out of the shares of the heat and of the medians.", "The grains' walls are taken to scatter every phonon. The values by axis within one grain have the bulk crystal's tunnelling.", "An element's sites are numbered in the order in which the structure lists them.", "Wavevectors q are in the reciprocal axes of the conventional cell.", "The values leave out spin–orbit coupling.", "The remaining notes are on the crystal's structure and ground state.", "The gap in r²SCAN+rVV10 is typically 20 to 30% too narrow, by our tests."], "values": {"conductivity_W_per_m_K": 12, "conductivity_by_axis_W_per_m_K": {"a": 13, "b": 12, "c": 11}, "principal_conductivities_W_per_m_K": [11, 12, 13], "isotopically_pure_conductivity_W_per_m_K": 12, "conductivity_in_100_nm_grains_W_per_m_K": 4.7, "conductivity_by_axis_within_one_100_nm_grain_W_per_m_K": {"a": 4.7, "b": 4.5, "c": 4.6}, "frequency_below_which_heat_is_carried_in_100_nm_grains_cm-1": {"50%": 52, "90%": 128}, "percent_of_heat_by_the_lowest_three_branches_in_100_nm_grains": 62, "lattice_thermal_diffusivity_mm2_per_s": 8.4, "isochoric_heat_capacity_MJ_per_m3_K": 1.43, "heat_carriers": {"median_free_path_nm": 200, "median_speed_km_per_s": 2.3, "median_lifetime_ps": 83, "percent_of_heat_capacity_that_carries_half_the_heat": 0.75}, "frequency_below_which_heat_is_carried_cm-1": {"50%": 36, "90%": 85}, "percent_of_heat_by_frequency_cm-1": {"0 to 20": 21, "20 to 40": 36, "40 to 60": 25, "60 to 80": 7, "80 to 100": 4, "100 to 120": 2, "over 120": 5}, "percent_of_heat_by_branch": {"1": 31, "2": 33, "3": 20, "4": 3, "5": 2, "6": 2, "7 to 24": 10}, "modes_that_carry_the_most_heat": [{"branch": 2, "at": "q = (0, 1/11, 1/11)", "equivalent_wavevectors": 4, "frequency_cm-1": 20, "speed_km_per_s": 3.0, "lifetime_ps": 280, "percent_of_heat": 2.1}, {"branch": 1, "at": "q = (1/5, 0, 0)", "equivalent_wavevectors": 2, "frequency_cm-1": 16, "speed_km_per_s": 2.7, "lifetime_ps": 580, "percent_of_heat": 2.1}, {"branch": 2, "at": "q = (0, 1/11, 0)", "equivalent_wavevectors": 2, "frequency_cm-1": 15, "speed_km_per_s": 2.8, "lifetime_ps": 580, "percent_of_heat": 2.1}, {"branch": 2, "at": "q = (1/5, 0, 0)", "equivalent_wavevectors": 2, "frequency_cm-1": 16, "speed_km_per_s": 2.7, "lifetime_ps": 530, "percent_of_heat": 2.0}, {"branch": 3, "at": "q = (0, 1/11, 0)", "equivalent_wavevectors": 2, "frequency_cm-1": 22, "speed_km_per_s": 4.3, "lifetime_ps": 220, "percent_of_heat": 1.9}, {"branch": 2, "at": "q = (1/5, 1/11, −1/11)", "equivalent_wavevectors": 4, "frequency_cm-1": 19, "speed_km_per_s": 2.9, "lifetime_ps": 260, "percent_of_heat": 1.9}, {"branch": 3, "at": "q = (0, 0, 1/11)", "equivalent_wavevectors": 2, "frequency_cm-1": 26, "speed_km_per_s": 4.5, "lifetime_ps": 180, "percent_of_heat": 1.9}, {"branch": 1, "at": "q = (0, 0, 1/11)", "equivalent_wavevectors": 2, "frequency_cm-1": 13, "speed_km_per_s": 2.9, "lifetime_ps": 410, "percent_of_heat": 1.7}], "heat_capacity_weighted_anharmonic_linewidth_percent_of_frequency": 0.89, "cubic_forces_at_classical_thermal_displacements_percent_of_harmonic": 19, "four_phonon_percent_of_heat_carrying_phonons_scattering": 9, "tunnelling_percent_of_conductivity": 1}, "structure": {"cell": {"a": 13.186, "b": 6.044, "c": 6.004, "beta": 116.86}, "sites": [["Mg", "4c", 0.121, 0, 0.8629], ["Sn", "4c", 0.1242, 0.5105, 0.3777], ["As", "2a", 0, 0.2578, 0], ["As", "4c", 0.2502, 0.2579, 0.7533], ["P", "2b", 0, 0.7493, 0.5]], "relaxed_in": "r²SCAN+rVV10", "starting_structure": "a calculated one from the Open Quantum Materials Database"}, "ground_state": {"method": "r²SCAN+rVV10", "program": "dft", "energy_above_hull_meV_per_atom": 2, "magnetic_order": "none"}, "notes_on_the_results": {"notes": ["The direction of the lowest principal value lies 4° from c.", "The conductivity would be 10% higher without four-phonon scattering, and unchanged in the relaxation-time approximation.", "Our own correction for the longest sound waves, which phono3py's mesh samples poorly, gives 14% of the conductivity.", "By the fitted force constants, the lowest optical mode at Γ is 69 cm⁻¹, with 42% of its kinetic energy on As (22% on As1 and 21% on As2), 41% on Sn and 12% on Mg; and the lowest mode of the waves that double the cell, at q = (1, 0, 1/2), is 47 cm⁻¹, with 51% of its kinetic energy on Sn and 44% on As (23% on As2 and 21% on As1).", "A separate calculation of its harmonic spectrum, by frozen waves, found no imaginary mode at its own wavevectors."]}, "run_times": {"this_property": ["Drawing of randomly displaced supercells: 1 s on 4 vCPUs (AMD EPYC).", "r²SCAN+rVV10 single point, 42 runs (24 atoms): from 14 s to 24 s (both of those: 12 k-points) on 4 vCPUs (AMD EPYC), summing to 13 min.", "r²SCAN+rVV10 single point, 140 runs: from 6 s (24 atoms, 18 k-points) to 26 s (40 atoms, 16 k-points) on 16 vCPUs (AMD EPYC), summing to 29 min.", "r²SCAN DFPT permittivity and Born charges with their ground state (8 atoms, 120 k-points, 8×8×8 k-mesh for the density and further k-points of its own for the field's response): 5.4 min on 16 vCPUs (Intel Xeon).", "phono3py and FourPhonon, phonon Boltzmann transport with three-phonon scattering and randomly sampled four-phonon processes, after a fit of force constants to given forces (8 atoms, 1,210 three-phonon q-points): 5.5 min on 16 vCPUs (Intel Xeon).", "Together these used 12 vCPU-hours."]}}